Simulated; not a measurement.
{"formula": "Co4NiGa5", "space_group": "P4/mmm", "property": "plasma frequency and Fermi velocity", "method": {"name": "r²SCAN", "program": "The DFT code and BoltzTraP2 26.3.1", "known_error": "In our tests on 28 metals, its plasma frequencies missed the measured ones by 13% in the median and were mostly too high, most of all in the magnets Fe and FeSn, at 1.7 and 2.6 times the measured."}, "notes": ["BoltzTraP2 interpolated the bands from 7497 irreducible k-points. The sums over the Fermi surface are at 300 K, without spin–orbit coupling, averaged over magnetic domains. The plasma frequency is Drude's, unscreened. All electrons are taken to have one mean free path λ, which isn't calculated. Correlations that make electrons heavier are left out.", "These are the figures of the magnetic order that is given, and can change much with that order.", "The remaining notes are on the crystal's structure and ground state.", "r²SCAN puts the magnetic metals Cr, Fe and Co too low in energy beside many of their compounds, so one that has been made can seem unstable, most of all where that element is among its competing phases.", "r²SCAN can give a metal moments that are too large, or that the real one lacks, and can choose the wrong order."], "caution": "The crystal's structure or ground state is in some doubt; see the notes after the results.", "structure": {"cell": {"a": 2.862, "c": 14.33}, "sites": [["Co", "2g", 0, 0, 0.1991], ["Co", "2g", 0, 0, 0.3999], ["Ni", "1a", 0, 0, 0], ["Ga", "1d", 0.5, 0.5, 0.5], ["Ga", "2h", 0.5, 0.5, 0.1013], ["Ga", "2h", 0.5, 0.5, 0.3007]], "relaxed_in": "r²SCAN", "starting_structure": "a calculated one from the Alexandria database"}, "values": {"plasma_frequency_eV": 4.06, "rms_fermi_velocity_1e5_m_per_s": 4.57, "resistivity_times_mean_free_path_1e-16_ohm_m2": 15.0, "lowest_plasma_frequency_eV": 4.04, "highest_plasma_frequency_eV": 4.09, "resistivity_times_mean_free_path_along_best_axis_1e-16_ohm_m2": 14.9, "resistivity_times_mean_free_path_along_worst_axis_1e-16_ohm_m2": 15.3}, "ground_state": {"method": "r²SCAN", "program": "dft", "energy_above_hull_meV_per_atom": 16, "magnetic_order": "antiferromagnetic"}, "notes_on_the_results": {"notes": ["The plasma frequency is 4.04 eV in the ab plane and 4.09 along c, with a root mean square of 4.06. On their own k-mesh, these sums have 0.35 states per eV and atom at the Fermi level.", "The resistivity times λ is 14.9 × 10⁻¹⁶ Ω m² in the ab plane and 15.3 along c, with a harmonic mean of 15.0.", "The remaining notes are on the crystal's structure and ground state.", "In its magnetic order, a distortion strains the crystal by up to 1.7%, which is averaged out in the structure that is given."]}, "run_times": {"this_property": ["r²SCAN single point with band energies, 39 runs (20 atoms, 432 k-points, spin-polarised): from 53 s (bands at 168 k-points) to 1.8 min (bands at 320 k-points) on 16 vCPUs, summing to 51 min.", "BoltzTraP2, band interpolation and Boltzmann transport, 5 runs (20 atoms, 20 bands): from 5 s (72 irreducible k-points) to 67 s (2,700 irreducible k-points) on 4 vCPUs (AMD EPYC), summing to 1.8 min.", "BoltzTraP2, band interpolation and Boltzmann transport (20 atoms, 20 bands, 7,497 irreducible k-points): 3.9 min on 32 vCPUs (Intel Xeon).", "Together these used 16 vCPU-hours."]}}